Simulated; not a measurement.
{"formula": "Pb3SnTe4", "space_group": "Pm-3m", "property": "effective masses", "method": {"name": "r²SCAN+rVV10 without spin–orbit coupling or phonons, as the bare bands' conductivity masses, averaged over each edge's carriers at 300 K", "program": "The DFT code and BoltzTraP2 26.3.1", "known_error": "In our tests on two lead chalcogenides, of whose gaps spin–orbit coupling takes much, masses without it were about four times the measured ones or more."}, "notes": ["The distance to the next band is the least at one k-point, among the states within 0.1 eV of the edge.", "A density-of-states mass gives the effective density of states at 300 K, and can lie under the conductivity mass where a band isn't parabolic.", "The remaining notes are on the crystal's structure and ground state.", "Without spin–orbit coupling, the gap in r²SCAN+rVV10 of a compound of Pb, Bi or Po can be far wider than the real one, as it is in PbTe and Bi₂Te₃.", "With spin–orbit coupling a gap in r²SCAN+rVV10 is usually too narrow, so it needn't be nearer the real one than the gap without."], "caution": "Some of these results are doubtful; see the notes after them.", "structure": {"cell": {"a": 6.454}, "sites": [["Pb", "3c", 0, 0.5, 0.5], ["Sn", "1a", 0, 0, 0], ["Te", "1b", 0.5, 0.5, 0.5], ["Te", "3d", 0.5, 0, 0]], "relaxed_in": "r²SCAN+rVV10", "starting_structure": "an ordered model of a disordered alloy, made by putting other elements into a structure from the Materials Project or the Crystallography Open Database and relaxing it with the learned potential PET-OMat"}, "values": {"electron_mass_mₑ": 0.17, "electron_density_of_states_mass_mₑ": 0.37, "effective_density_of_conduction_states_at_300_K_per_cm3": 5.7e+18, "conduction_bottom_at": "R", "distance_to_the_next_conduction_band_eV": 0.0, "hole_mass_mₑ": 0.044, "hole_density_of_states_mass_mₑ": 0.037, "effective_density_of_valence_states_at_300_K_per_cm3": 1.7e+17, "valence_top_at": "R", "distance_to_the_next_valence_band_eV": 0.65}, "ground_state": {"method": "r²SCAN+rVV10", "program": "dft", "energy_above_hull_meV_per_atom": 5, "magnetic_order": "none"}, "notes_on_the_results": {"notes": ["Spin–orbit coupling, which is left out, takes much of HSE06's gap, so the real masses may be far from these, and even several times lighter.", "Three bands meet at the conduction bottom.", "With spin–orbit coupling HSE06 leaves little or no gap, so the real crystal may be a semimetal without these band edges."]}, "run_times": {"this_property": ["r²SCAN+rVV10 single point with band energies (8 atoms, 5×5×5 k-mesh, bands at 19 k-points): 5 s on 4 vCPUs (AMD EPYC).", "r²SCAN+rVV10 single point with band energies, 5 runs (8 atoms, 5×5×5 k-mesh): from 7 s (bands at 74 k-points) to 11 s (bands at 320 k-points) on 16 vCPUs (AMD EPYC), summing to 45 s.", "BoltzTraP2, band interpolation and Boltzmann transport (8 atoms, 13 bands, 264 irreducible k-points): 10 s on 4 vCPUs (AMD EPYC).", "Together these used 13 vCPU-minutes."]}}